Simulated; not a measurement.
{"formula": "Sr3Ni4Ga2", "space_group": "C2/m", "property": "plasma frequency and Fermi velocity", "method": {"name": "r²SCAN", "program": "The DFT code and BoltzTraP2 26.3.1", "known_error": "In our tests on 28 metals, its plasma frequencies missed the measured ones by 13% in the median and were mostly too high, most of all in the magnets Fe and FeSn, at 1.7 and 2.6 times the measured."}, "notes": ["BoltzTraP2 interpolated the bands from 2393 irreducible k-points. The sums over the Fermi surface are at 300 K, without spin–orbit coupling. The plasma frequency is Drude's, unscreened. All electrons are taken to have one mean free path λ, which isn't calculated. Correlations that make electrons heavier are left out."], "structure": {"cell": {"a": 10.903, "b": 4.145, "c": 8.513, "beta": 102.27}, "sites": [["Sr", "2a", 0, 0, 0], ["Sr", "4i", 0.3808, 0, 0.616], ["Ni", "4i", 0.1012, 0, 0.6594], ["Ni", "4i", 0.2535, 0, 0.9188], ["Ga", "4i", 0.318, 0, 0.2113]], "relaxed_in": "r²SCAN", "starting_structure": "a calculated one from the Open Quantum Materials Database"}, "values": {"plasma_frequency_eV": 3.44, "rms_fermi_velocity_1e5_m_per_s": 4.1, "resistivity_times_mean_free_path_1e-16_ohm_m2": 18.6, "lowest_plasma_frequency_eV": 1.7, "highest_plasma_frequency_eV": 4.98, "resistivity_times_mean_free_path_along_best_axis_1e-16_ohm_m2": 9.96, "resistivity_times_mean_free_path_along_worst_axis_1e-16_ohm_m2": 55.8}, "ground_state": {"method": "r²SCAN", "program": "dft", "energy_above_hull_meV_per_atom": 40, "magnetic_order": "none"}, "notes_on_the_results": {"notes": ["The plasma frequency is 4.98 eV along b, 2.79 at 21° from the normal to the ab plane and 1.70 at 12° from [10−1], with a root mean square of 3.44. On their own k-mesh, these sums have 0.56 states per eV and atom at the Fermi level.", "The resistivity times λ is 9.96 × 10⁻¹⁶ Ω m² along b, 23.2 at 20° from the normal to the ab plane and 55.8 at 13° from [10−1], with a harmonic mean of 18.6."]}, "run_times": {"this_property": ["r²SCAN single point with band energies, 8 runs (9 atoms, 240 k-points): from 11 s (bands at 128 k-points) to 53 s (bands at 1,197 k-points) on 16 vCPUs, summing to 3.3 min.", "BoltzTraP2, band interpolation and Boltzmann transport, 4 runs (9 atoms, 6 bands): from 4 s (128 irreducible k-points) to 26 s (2,393 irreducible k-points) on 4 vCPUs (AMD EPYC), summing to 39 s.", "Together these used 55 vCPU-minutes."]}}